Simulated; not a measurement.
{"material": "Pt₃In on In₂AsP(001)", "family": "metallic compounds on III–V and II–VI semiconductors", "design": {"semiconductor": "In2AsP", "face": "(001)", "contact": "Pt3In"}, "name": "Pt₃In on In₂AsP(001)", "semiconductor": "In2AsP", "semiconductor_face": "(001)", "contact": "Pt3In", "contact_structure": "relaxed from COD 9009698", "contact_space_group": "Pm-3m", "spin": "none, so any magnetic order is left out", "terminating_element": null, "segregated_element": null, "method": "Periodic cells of alternating semiconductor and contact, each with two interfaces and its own orientation of the contact, which takes the strain. The learned potential PET-MAD chose each cell's endings and arrangement. Our DFT code then relaxed all but the semiconductor's middle in r²SCAN (PAW, 480 eV). A barrier joins r²SCAN's Fermi level to the bulk's HSE06 band edges through the electrostatic potential in that middle, with spin–orbit coupling in the valence edge. It and the interface energy are means of the cell's two interfaces. The interface energy is against the bulk semiconductor and the strained contact, whose strain energy is the learned potential's, at the chemical potentials given, which are in the middle of any range that is left free, and against the pure element for any added atoms. That with no reservoir has each cell at the potentials that favour it least, of those that the two crystals allow with the difference between the two mixed elements held as given. A relaxation has settled once its forces are under 0.12 eV/Å and the next step promises under 0.03 eV, or once they are under 0.35 eV/Å and two steps have gained under 0.03 eV.", "check_against_measurements": {"summary": "This method failed its comparison with measurements on such contacts. Against 47 published barriers of cleanly laid contacts on III–V crystals, nearly all pure metals and two on an antimony-covered face, it was 0.30 eV off (root mean square), and 0.19 eV too low on average. The difference between two contacts on one crystal was 0.22 eV off, which is worse than the 0.17 eV of predicting none, though the difference between two semiconductors under one metal did beat that. These compounds, the ordered alloys and interface energies are unchecked. So these values are this method's, and aren't known to be a real contact's.", "properties": {}}, "notes": ["arsenic's chemical potential is against its layers as r²SCAN relaxed them, which lie much further apart than in grey arsenic", "every interface is clean and at 0 K; the search lets the outer 3 to 4 Å of each crystal mix, which for a reactive metal can take up most or all of the contact, as that may be only 11 Å thick", "the search is short and can miss the lowest arrangement, and the barriers have no image lowering or band bending", "the k-mesh is shifted to leave out the zone's centre, so states at a band's very edge aren't sampled; a negative barrier means that the Fermi level lies in the band, and its size is rough", "VASP supplied the band edges' small steps from the k-mesh to the true extrema, and the spin–orbit shift", "the two mixed elements' chemical potentials differ as the energies of formation of InAs and InP do, or as nearly as the contact allows", "In₂AsP is an ordered crystal, which stands for the alloy with equal parts"], "caution": "Some of these results are doubtful; see the notes after them.", "electron_barrier_eV": 0.18, "hole_barrier_eV": 0.57, "hse06_band_gap_eV": 0.75, "interface_energy_J_per_m2": 0.14, "interface_energy_with_no_reservoir_J_per_m2": 0.24, "values_are": "means over the cells", "cells_without_a_result": 0, "barrier_standard_error_eV": 0.08, "barrier_standard_error_is": "from the difference between a cell's two interfaces", "chemical_potentials_against_the_elements_eV": {"In": -0.37, "As": -0.39, "P": -0.37, "Pt": -0.46}, "cells": [{"contact_face": "(210)", "contact_strains_percent": [5.8, -5.4], "area_angstrom2": 72.2, "formula": "As20In50P21Pt39", "electron_barrier_eV": 0.17, "hole_barrier_eV": 0.58, "interface_energy_J_per_m2": -0.02, "rough_electron_barriers_at_the_semiconductors_upper_and_lower_faces_from_the_field_in_its_middle_eV": [0.01, 0.34], "k_mesh": [4, 4, 1], "largest_force_eV_per_angstrom": 0.068, "relaxation_settled": true, "thickest_mixed_layer_angstrom": 2.3, "contact_atoms": 53, "contact_atoms_over_3.6_angstrom_from_the_semiconductors": 27, "structure_from_the_learned_potential": {"lattice_angstrom": [[8.495, 0.0, 0.0], [0.0, 8.496, 0.0], [-3.882, -2.513, 40.534]], "species": ["In", "In", "Pt", "Pt", "Pt", "Pt", "P", "In", "In", "Pt", "P", "P", "P", "P", "Pt", "Pt", "Pt", "Pt", "In", "In", "In", "In", "As", "As", "As", "As", "In", "In", "In", "In", "P", "P", "P", "P", "In", "In", "In", "In", "As", "As", "As", "As", "In", "In", "In", "In", "P", "P", "P", "P", "In", "In", "In", "In", "As", "As", "As", "As", "In", "In", "In", "In", "P", "P", "P", "P", "In", "In", "In", "In", "As", "As", "As", "As", "In", "In", "In", "In", "P", "P", "P", "P", "In", "In", "In", "In", "As", "As", "As", "As", "Pt", "Pt", "In", "In", "Pt", "Pt", "Pt", "Pt", "In", "In", "Pt", "Pt", "Pt", "Pt", "Pt", "Pt", "In", "In", "Pt", "Pt", "Pt", "Pt", "Pt", "Pt", "In", "In", "Pt", "Pt", "Pt", "Pt", "Pt", "Pt", "In", "In", "Pt", "Pt", "Pt", "Pt", "Pt", "Pt"], "cartesian_positions_angstrom": [[3.948, 7.861, -17.048], [8.138, 7.834, -17.041], [1.882, 3.581, -17.067], [6.135, 3.38, -16.899], [6.046, 5.968, -16.226], [1.831, 6.267, -16.17], [1.38, 1.701, -15.946], [3.881, 4.262, -15.37], [8.352, 4.385, -15.382], [6.013, 0.059, -15.295], [6.374, 2.272, -14.895], [2.197, 7.343, -14.174], [6.51, 6.61, -14.072], [2.254, 1.146, -14.048], [8.482, 1.98, -13.999], [4.361, 2.031, -13.833], [4.296, 6.509, -13.737], [0.184, 6.419, -13.603], [4.22, 4.228, -12.197], [8.473, 4.043, -12.144], [-0.018, 0.109, -12.002], [4.311, 0.011, -11.946], [2.115, 4.245, -10.577], [6.339, 4.238, -10.58], [2.127, 0.024, -10.461], [6.405, 0.021, -10.406], [6.375, 6.321, -8.959], [6.365, 2.188, -8.936], [2.118, 6.356, -8.975], [2.129, 2.162, -8.954], [8.495, 6.372, -7.501], [8.495, 2.124, -7.501], [4.247, 6.372, -7.501], [4.247, 2.124, -7.501], [0.0, 0.0, -6.048], [8.495, 4.248, -6.048], [4.247, 0.0, -6.048], [4.247, 4.248, -6.048], [6.371, 8.496, -4.501], [6.371, 4.248, -4.501], [2.124, 8.496, -4.501], [2.124, 4.248, -4.501], [6.371, 6.372, -2.952], [6.371, 2.124, -2.952], [2.124, 6.372, -2.952], [2.124, 2.124, -2.952], [8.495, 6.372, -1.5], [8.495, 2.124, -1.5], [4.247, 6.372, -1.5], [4.247, 2.124, -1.5], [0.0, 0.0, -0.047], [8.495, 4.248, -0.047], [4.247, 0.0, -0.047], [4.247, 4.248, -0.047], [6.371, 8.496, 1.5], [6.371, 4.248, 1.5], [2.124, 8.496, 1.5], [2.124, 4.248, 1.5], [6.371, 6.372, 3.048], [6.371, 2.124, 3.048], [2.124, 6.372, 3.048], [2.124, 2.124, 3.048], [8.495, 6.372, 4.501], [8.495, 2.124, 4.501], [4.247, 6.372, 4.501], [4.247, 2.124, 4.501], [0.0, 0.0, 5.954], [8.495, 4.248, 5.954], [4.247, 0.0, 5.954], [4.247, 4.248, 5.954], [6.371, 8.496, 7.501], [6.371, 4.248, 7.501], [2.124, 8.496, 7.501], [2.124, 4.248, 7.501], [6.365, 6.4, 9.109], [6.369, 2.105, 8.985], [2.122, 6.4, 9.109], [2.123, 2.105, 8.982], [0.001, 2.033, 10.372], [4.244, 2.029, 10.374], [8.492, 6.504, 10.633], [4.244, 6.503, 10.638], [4.222, 4.188, 11.715], [8.47, 4.19, 11.716], [0.002, 0.232, 12.272], [4.246, 0.228, 12.276], [2.11, 3.038, 13.138], [6.357, 3.036, 13.117], [2.136, 6.741, 13.828], [6.392, 6.741, 13.826], [6.369, 0.682, 13.955], [2.116, 0.682, 13.961], [4.27, 4.638, 14.652], [0.031, 4.638, 14.653], [4.263, 7.397, 15.055], [0.014, 7.401, 15.07], [6.406, 3.133, 15.532], [2.158, 3.124, 15.561], [4.277, 1.466, 16.119], [0.025, 1.47, 16.132], [6.394, 5.801, 16.207], [2.15, 5.805, 16.212], [6.397, 8.415, 17.037], [2.149, 8.422, 17.053], [4.276, 4.075, 17.296], [0.026, 4.078, 17.296], [0.027, 6.739, 17.973], [4.275, 6.736, 17.97], [2.15, 2.422, 18.176], [6.402, 2.424, 18.133], [2.145, 5.058, 18.95], [6.395, 5.049, 18.949], [0.025, 0.785, 18.957], [4.279, 0.787, 18.933], [0.037, 3.36, 19.918], [4.272, 3.356, 19.916], [2.153, 7.64, 19.802], [6.4, 7.638, 19.79], [2.152, 1.661, 20.872], [6.403, 1.687, 20.782], [0.02, 5.987, 20.703], [4.276, 5.98, 20.695], [0.068, 8.539, 21.758], [4.267, 8.543, 21.704], [2.16, 4.322, 21.641], [6.403, 4.312, 21.644], [2.159, 6.879, 22.508], [6.407, 6.856, 22.499], [0.064, 2.704, 22.557], [4.284, 2.692, 22.556]]}, "structure_relaxed_in_r2scan": {"lattice_angstrom": [[8.495, 0.0, 0.0], [0.0, 8.496, 0.0], [-3.837, -2.444, 40.581]], "species": ["In", "In", "Pt", "Pt", "Pt", "Pt", "P", "In", "In", "Pt", "P", "P", "P", "P", "Pt", "Pt", "Pt", "Pt", "In", "In", "In", "In", "As", "As", "As", "As", "In", "In", "In", "In", "P", "P", "P", "P", "In", "In", "In", "In", "As", "As", "As", "As", "In", "In", "In", "In", "P", "P", "P", "P", "In", "In", "In", "In", "As", "As", "As", "As", "In", "In", "In", "In", "P", "P", "P", "P", "In", "In", "In", "In", "As", "As", "As", "As", "In", "In", "In", "In", "P", "P", "P", "P", "In", "In", "In", "In", "As", "As", "As", "As", "Pt", "Pt", "In", "In", "Pt", "Pt", "Pt", "Pt", "In", "In", "Pt", "Pt", "Pt", "Pt", "Pt", "Pt", "In", "In", "Pt", "Pt", "Pt", "Pt", "Pt", "Pt", "In", "In", "Pt", "Pt", "Pt", "Pt", "Pt", "Pt", "In", "In", "Pt", "Pt", "Pt", "Pt", "Pt", "Pt"], "cartesian_positions_angstrom": [[3.872, 7.813, -17.051], [8.12, 7.784, -17.004], [1.834, 3.519, -17.079], [6.072, 3.338, -16.907], [6.009, 5.951, -16.297], [1.769, 6.201, -16.147], [1.414, 1.636, -15.926], [3.827, 4.275, -15.345], [8.295, 4.372, -15.409], [5.905, -0.059, -15.24], [6.377, 2.16, -14.976], [2.212, 7.287, -14.15], [6.464, 6.376, -14.085], [2.269, 1.075, -14.042], [8.488, 1.968, -14.061], [4.382, 1.979, -13.898], [4.304, 6.502, -13.64], [0.142, 6.439, -13.652], [4.236, 4.187, -12.204], [8.467, 3.985, -12.177], [-0.016, 0.083, -12.04], [4.344, 0.036, -11.925], [2.109, 4.246, -10.599], [6.35, 4.227, -10.58], [2.133, 0.048, -10.47], [6.439, 0.044, -10.395], [6.373, 6.324, -8.974], [6.369, 2.199, -8.929], [2.12, 6.364, -8.997], [2.125, 2.176, -8.962], [8.495, 6.372, -7.501], [8.495, 2.124, -7.501], [4.247, 6.372, -7.501], [4.247, 2.124, -7.501], [0.0, 0.0, -6.048], [8.495, 4.248, -6.048], [4.247, 0.0, -6.048], [4.247, 4.248, -6.048], [6.371, 8.496, -4.501], [6.371, 4.248, -4.501], [2.124, 8.496, -4.501], [2.124, 4.248, -4.501], [6.371, 6.372, -2.952], [6.371, 2.124, -2.952], [2.124, 6.372, -2.952], [2.124, 2.124, -2.952], [8.495, 6.372, -1.5], [8.495, 2.124, -1.5], [4.247, 6.372, -1.5], [4.247, 2.124, -1.5], [0.0, 0.0, -0.047], [8.495, 4.248, -0.047], [4.247, 0.0, -0.047], [4.247, 4.248, -0.047], [6.371, 8.496, 1.5], [6.371, 4.248, 1.5], [2.124, 8.496, 1.5], [2.124, 4.248, 1.5], [6.371, 6.372, 3.048], [6.371, 2.124, 3.048], [2.124, 6.372, 3.048], [2.124, 2.124, 3.048], [8.495, 6.372, 4.501], [8.495, 2.124, 4.501], [4.247, 6.372, 4.501], [4.247, 2.124, 4.501], [0.0, 0.0, 5.954], [8.495, 4.248, 5.954], [4.247, 0.0, 5.954], [4.247, 4.248, 5.954], [6.371, 8.496, 7.501], [6.371, 4.248, 7.501], [2.124, 8.496, 7.501], [2.124, 4.248, 7.501], [6.376, 6.397, 9.133], [6.378, 2.103, 8.98], [2.129, 6.397, 9.134], [2.131, 2.103, 8.978], [0.009, 1.994, 10.368], [4.254, 1.99, 10.369], [8.5, 6.491, 10.678], [4.254, 6.488, 10.678], [4.255, 4.141, 11.703], [8.498, 4.144, 11.704], [0.01, 0.248, 12.317], [4.263, 0.242, 12.317], [2.131, 3.098, 13.148], [6.382, 3.09, 13.139], [2.134, 6.836, 13.837], [6.395, 6.823, 13.856], [6.383, 0.772, 13.99], [2.138, 0.781, 13.987], [4.272, 4.696, 14.731], [0.027, 4.699, 14.741], [4.26, 7.47, 15.068], [0.02, 7.478, 15.086], [6.404, 3.17, 15.577], [2.152, 3.171, 15.588], [4.274, 1.514, 16.191], [0.036, 1.518, 16.213], [6.391, 5.866, 16.256], [2.15, 5.869, 16.236], [6.402, 8.465, 17.098], [2.156, 8.452, 17.129], [4.279, 4.146, 17.357], [0.027, 4.15, 17.372], [0.026, 6.797, 18.029], [4.282, 6.792, 18.03], [2.161, 2.48, 18.194], [6.408, 2.487, 18.171], [2.152, 5.129, 18.978], [6.398, 5.113, 19.012], [0.037, 0.846, 18.996], [4.281, 0.846, 18.969], [0.039, 3.412, 19.976], [4.272, 3.409, 19.956], [2.159, 7.688, 19.905], [6.408, 7.705, 19.862], [2.135, 1.709, 20.903], [6.412, 1.744, 20.826], [0.035, 6.017, 20.759], [4.274, 6.016, 20.754], [0.089, 8.564, 21.802], [4.253, 8.573, 21.742], [2.172, 4.357, 21.656], [6.4, 4.375, 21.709], [2.176, 6.883, 22.631], [6.402, 6.935, 22.543], [0.058, 2.732, 22.603], [4.303, 2.704, 22.56]]}}, {"contact_face": "(110)", "contact_strains_percent": [5.8, -0.2], "area_angstrom2": 72.2, "formula": "As19In51P20Pt39", "electron_barrier_eV": 0.23, "hole_barrier_eV": 0.52, "interface_energy_J_per_m2": 0.34, "rough_electron_barriers_at_the_semiconductors_upper_and_lower_faces_from_the_field_in_its_middle_eV": [0.06, 0.4], "k_mesh": [4, 2, 1], "largest_force_eV_per_angstrom": 0.094, "relaxation_settled": true, "thickest_mixed_layer_angstrom": 1.5, "contact_atoms": 54, "contact_atoms_over_3.6_angstrom_from_the_semiconductors": 27, "structure_from_the_learned_potential": {"lattice_angstrom": [[4.247, 4.248, 0.0], [-8.495, 8.496, 0.0], [2.203, -5.456, 41.02]], "species": ["Pt", "Pt", "In", "In", "Pt", "In", "Pt", "Pt", "Pt", "Pt", "Pt", "Pt", "In", "In", "In", "P", "P", "P", "Pt", "Pt", "Pt", "P", "In", "In", "In", "In", "As", "As", "As", "As", "In", "In", "In", "In", "P", "P", "P", "P", "In", "In", "In", "In", "As", "As", "As", "As", "In", "In", "In", "In", "P", "P", "P", "P", "In", "In", "In", "In", "As", "As", "As", "As", "In", "In", "In", "In", "P", "P", "P", "P", "In", "In", "In", "In", "As", "As", "As", "As", "In", "In", "In", "In", "P", "P", "P", "P", "In", "In", "In", "In", "Pt", "As", "As", "As", "Pt", "In", "In", "In", "Pt", "Pt", "Pt", "Pt", "Pt", "Pt", "Pt", "In", "Pt", "In", "Pt", "Pt", "In", "Pt", "Pt", "Pt", "Pt", "Pt", "Pt", "In", "In", "In", "Pt", "Pt", "Pt", "Pt", "Pt", "Pt", "Pt", "Pt", "Pt"], "cartesian_positions_angstrom": [[-3.618, 7.355, -18.02], [-0.701, 4.584, -18.031], [1.374, 6.678, -17.993], [-1.442, 9.508, -17.918], [-6.416, 10.133, -17.94], [-4.259, 12.328, -17.883], [-0.473, 2.1, -16.626], [1.72, 4.034, -16.627], [-3.912, 9.801, -16.586], [-3.131, 4.942, -16.575], [-1.065, 7.015, -16.544], [-6.108, 7.824, -16.336], [-3.371, 7.517, -15.272], [-0.803, 4.516, -15.215], [-6.392, 10.268, -15.039], [2.371, 5.419, -14.986], [-0.106, 8.294, -14.852], [-2.775, 10.653, -14.764], [0.628, 6.363, -13.843], [-0.27, 2.201, -13.799], [-4.956, 6.04, -13.826], [-4.395, 10.709, -13.303], [-4.304, 8.209, -12.215], [0.126, 4.214, -12.081], [0.018, 0.286, -12.005], [0.017, 8.349, -11.97], [-2.199, 8.461, -10.571], [-2.05, 4.282, -10.524], [-6.324, 8.504, -10.515], [2.157, 4.282, -10.436], [-2.13, 6.389, -8.955], [-2.139, 10.607, -8.991], [2.138, 2.121, -8.951], [2.123, 6.422, -8.94], [0.0, 6.372, -7.501], [-4.247, 6.372, -7.501], [-4.247, 10.62, -7.501], [0.0, 2.124, -7.501], [0.0, 8.496, -6.048], [-4.247, 8.496, -6.048], [0.0, 0.0, -6.048], [0.0, 4.248, -6.048], [-2.124, 8.496, -4.501], [-6.371, 8.496, -4.501], [2.124, 4.248, -4.501], [-2.124, 4.248, -4.501], [-2.124, 6.372, -2.952], [-2.124, 10.62, -2.952], [2.124, 2.124, -2.952], [2.124, 6.372, -2.952], [0.0, 6.372, -1.5], [-4.247, 6.372, -1.5], [-4.247, 10.62, -1.5], [0.0, 2.124, -1.5], [0.0, 8.496, -0.047], [-4.247, 8.496, -0.047], [0.0, 0.0, -0.047], [0.0, 4.248, -0.047], [-2.124, 8.496, 1.5], [-6.371, 8.496, 1.5], [2.124, 4.248, 1.5], [-2.124, 4.248, 1.5], [-2.124, 6.372, 3.048], [-2.124, 10.62, 3.048], [2.124, 2.124, 3.048], [2.124, 6.372, 3.048], [0.0, 6.372, 4.501], [-4.247, 6.372, 4.501], [-4.247, 10.62, 4.501], [0.0, 2.124, 4.501], [0.0, 8.496, 5.954], [-4.247, 8.496, 5.954], [0.0, 0.0, 5.954], [0.0, 4.248, 5.954], [-2.124, 8.496, 7.501], [-6.371, 8.496, 7.501], [2.124, 4.248, 7.501], [-2.124, 4.248, 7.501], [-2.157, 6.414, 9.06], [-2.11, 10.593, 9.021], [2.107, 2.134, 9.041], [2.101, 6.353, 9.094], [-4.25, 10.458, 10.422], [-0.03, 6.437, 10.518], [-4.301, 6.427, 10.533], [0.033, 1.982, 10.555], [-3.813, 4.308, 11.91], [-0.897, 4.45, 11.92], [-8.059, 8.214, 11.907], [-4.746, 8.501, 12.047], [0.441, 2.32, 12.827], [2.669, 3.119, 13.614], [-3.076, 7.9, 14.238], [-1.04, 5.856, 14.345], [-4.948, 9.587, 14.614], [-4.214, 4.72, 14.667], [-6.949, 7.6, 14.672], [-1.421, 1.959, 14.726], [0.757, 4.196, 14.762], [1.053, 1.548, 15.986], [-2.364, 9.415, 16.009], [3.3, 3.667, 16.01], [-4.535, 7.137, 16.046], [0.446, 6.6, 16.132], [-1.804, 4.39, 16.115], [-2.074, 6.891, 17.481], [-4.216, 4.74, 17.501], [-4.916, 9.693, 17.46], [-7.029, 7.586, 17.471], [-1.349, 1.894, 17.51], [0.763, 4.033, 17.531], [-1.732, 4.389, 18.899], [-4.55, 7.218, 18.856], [1.128, 1.561, 18.837], [0.404, 6.511, 18.931], [-2.444, 9.349, 18.852], [3.234, 3.663, 18.853], [-4.215, 4.733, 20.289], [-7.026, 7.58, 20.244], [-1.367, 1.91, 20.264], [-2.074, 6.863, 20.282], [-4.902, 9.692, 20.25], [0.743, 4.032, 20.294], [0.362, 6.477, 21.729], [-2.443, 9.326, 21.64], [3.228, 3.679, 21.642], [-1.742, 4.406, 21.668], [-4.525, 7.195, 21.637], [1.115, 1.583, 21.642]]}, "structure_relaxed_in_r2scan": {"lattice_angstrom": [[4.247, 4.248, 0.0], [-8.495, 8.496, 0.0], [2.197, -5.485, 41.014]], "species": ["Pt", "Pt", "In", "In", "Pt", "In", "Pt", "Pt", "Pt", "Pt", "Pt", "Pt", "In", "In", "In", "P", "P", "P", "Pt", "Pt", "Pt", "P", "In", "In", "In", "In", "As", "As", "As", "As", "In", "In", "In", "In", "P", "P", "P", "P", "In", "In", "In", "In", "As", "As", "As", "As", "In", "In", "In", "In", "P", "P", "P", "P", "In", "In", "In", "In", "As", "As", "As", "As", "In", "In", "In", "In", "P", "P", "P", "P", "In", "In", "In", "In", "As", "As", "As", "As", "In", "In", "In", "In", "P", "P", "P", "P", "In", "In", "In", "In", "Pt", "As", "As", "As", "Pt", "In", "In", "In", "Pt", "Pt", "Pt", "Pt", "Pt", "Pt", "Pt", "In", "Pt", "In", "Pt", "Pt", "In", "Pt", "Pt", "Pt", "Pt", "Pt", "Pt", "In", "In", "In", "Pt", "Pt", "Pt", "Pt", "Pt", "Pt", "Pt", "Pt", "Pt"], "cartesian_positions_angstrom": [[-3.603, 7.407, -18.048], [-0.715, 4.559, -18.05], [1.373, 6.705, -17.999], [-1.438, 9.53, -17.942], [-6.4, 10.196, -17.954], [-4.267, 12.342, -17.903], [-0.474, 2.081, -16.603], [1.698, 4.096, -16.571], [-3.902, 9.833, -16.569], [-3.161, 5.02, -16.566], [-1.06, 7.023, -16.54], [-6.102, 7.808, -16.358], [-3.362, 7.56, -15.269], [-0.889, 4.459, -15.227], [-6.38, 10.246, -15.077], [2.346, 5.478, -14.95], [-0.1, 8.299, -14.889], [-2.774, 10.666, -14.769], [0.495, 6.341, -13.897], [-0.222, 2.161, -13.797], [-4.947, 6.027, -13.847], [-4.376, 10.703, -13.313], [-4.287, 8.178, -12.216], [0.094, 4.233, -12.086], [0.015, 0.269, -11.984], [0.042, 8.357, -11.989], [-2.18, 8.448, -10.576], [-2.052, 4.273, -10.504], [-6.316, 8.484, -10.515], [2.14, 4.256, -10.441], [-2.126, 6.384, -8.949], [-2.136, 10.588, -8.991], [2.139, 2.11, -8.949], [2.121, 6.398, -8.946], [0.0, 6.372, -7.501], [-4.247, 6.372, -7.501], [-4.247, 10.62, -7.501], [0.0, 2.124, -7.501], [0.0, 8.496, -6.048], [-4.247, 8.496, -6.048], [0.0, 0.0, -6.048], [0.0, 4.248, -6.048], [-2.124, 8.496, -4.501], [-6.371, 8.496, -4.501], [2.124, 4.248, -4.501], [-2.124, 4.248, -4.501], [-2.124, 6.372, -2.952], [-2.124, 10.62, -2.952], [2.124, 2.124, -2.952], [2.124, 6.372, -2.952], [0.0, 6.372, -1.5], [-4.247, 6.372, -1.5], [-4.247, 10.62, -1.5], [0.0, 2.124, -1.5], [0.0, 8.496, -0.047], [-4.247, 8.496, -0.047], [0.0, 0.0, -0.047], [0.0, 4.248, -0.047], [-2.124, 8.496, 1.5], [-6.371, 8.496, 1.5], [2.124, 4.248, 1.5], [-2.124, 4.248, 1.5], [-2.124, 6.372, 3.048], [-2.124, 10.62, 3.048], [2.124, 2.124, 3.048], [2.124, 6.372, 3.048], [0.0, 6.372, 4.501], [-4.247, 6.372, 4.501], [-4.247, 10.62, 4.501], [0.0, 2.124, 4.501], [0.0, 8.496, 5.954], [-4.247, 8.496, 5.954], [0.0, 0.0, 5.954], [0.0, 4.248, 5.954], [-2.124, 8.496, 7.501], [-6.371, 8.496, 7.501], [2.124, 4.248, 7.501], [-2.124, 4.248, 7.501], [-2.154, 6.421, 9.069], [-2.083, 10.597, 9.01], [2.108, 2.138, 9.049], [2.081, 6.347, 9.082], [-4.221, 10.505, 10.413], [-0.022, 6.461, 10.524], [-4.304, 6.442, 10.554], [0.007, 1.983, 10.535], [-3.826, 4.313, 11.946], [-0.904, 4.45, 11.88], [-8.101, 8.236, 11.946], [-4.622, 8.558, 12.048], [0.408, 2.333, 12.821], [2.662, 3.066, 13.616], [-3.062, 7.889, 14.227], [-1.018, 5.831, 14.315], [-4.96, 9.558, 14.63], [-4.214, 4.724, 14.685], [-6.969, 7.578, 14.682], [-1.431, 1.95, 14.759], [0.791, 4.192, 14.766], [1.054, 1.54, 16.007], [-2.363, 9.378, 16.028], [3.284, 3.643, 16.023], [-4.535, 7.136, 16.037], [0.417, 6.589, 16.139], [-1.79, 4.387, 16.096], [-2.074, 6.886, 17.499], [-4.19, 4.75, 17.536], [-4.928, 9.682, 17.479], [-7.024, 7.573, 17.476], [-1.351, 1.887, 17.514], [0.777, 4.013, 17.542], [-1.706, 4.378, 18.881], [-4.541, 7.222, 18.86], [1.102, 1.548, 18.856], [0.4, 6.509, 18.92], [-2.438, 9.351, 18.854], [3.245, 3.665, 18.859], [-4.218, 4.728, 20.302], [-7.023, 7.564, 20.241], [-1.381, 1.91, 20.26], [-2.077, 6.854, 20.287], [-4.917, 9.696, 20.252], [0.751, 4.025, 20.289], [0.364, 6.477, 21.732], [-2.459, 9.299, 21.651], [3.223, 3.683, 21.649], [-1.732, 4.41, 21.659], [-4.54, 7.211, 21.652], [1.117, 1.571, 21.654]]}}, {"contact_face": "(100)", "contact_strains_percent": [5.8, 5.8], "area_angstrom2": 36.1, "formula": "As10In24P10Pt18", "electron_barrier_eV": 0.27, "hole_barrier_eV": 0.48, "interface_energy_J_per_m2": 0.08, "rough_electron_barriers_at_the_semiconductors_upper_and_lower_faces_from_the_field_in_its_middle_eV": [0.07, 0.47], "k_mesh": [4, 4, 1], "largest_force_eV_per_angstrom": 0.074, "relaxation_settled": true, "thickest_mixed_layer_angstrom": 0.0, "contact_atoms": 24, "contact_atoms_over_3.6_angstrom_from_the_semiconductors": 15, "structure_from_the_learned_potential": {"lattice_angstrom": [[4.247, 4.248, 0.0], [-4.247, 4.248, 0.0], [-1.984, -0.661, 39.539]], "species": ["In", "In", "Pt", "Pt", "Pt", "Pt", "P", "P", "In", "In", "As", "As", "In", "In", "P", "P", "In", "In", "As", "As", "In", "In", "P", "P", "In", "In", "As", "As", "In", "In", "P", "P", "In", "In", "As", "As", "In", "In", "P", "P", "In", "In", "As", "As", "Pt", "Pt", "In", "In", "Pt", "Pt", "Pt", "Pt", "Pt", "Pt", "In", "In", "Pt", "Pt", "Pt", "Pt", "Pt", "Pt"], "cartesian_positions_angstrom": [[2.134, 4.273, -16.138], [-2.142, 4.225, -16.132], [0.026, 6.386, -16.115], [-0.018, 2.112, -16.104], [-2.123, 2.12, -14.389], [-2.119, 6.372, -14.444], [0.013, 2.133, -13.561], [-0.009, 6.385, -13.56], [0.004, 4.258, -12.069], [0.004, 0.011, -12.065], [-2.119, 4.252, -10.503], [2.126, 4.252, -10.503], [2.123, 2.128, -8.961], [2.123, 6.376, -8.961], [0.0, 6.372, -7.501], [0.0, 2.124, -7.501], [0.0, 0.0, -6.048], [0.0, 4.248, -6.048], [2.124, 4.248, -4.501], [-2.124, 4.248, -4.501], [2.124, 2.124, -2.952], [2.124, 6.372, -2.952], [0.0, 6.372, -1.5], [0.0, 2.124, -1.5], [0.0, 0.0, -0.047], [0.0, 4.248, -0.047], [2.124, 4.248, 1.5], [-2.124, 4.248, 1.5], [2.124, 2.124, 3.048], [2.124, 6.372, 3.048], [0.0, 6.372, 4.501], [0.0, 2.124, 4.501], [0.0, 0.0, 5.954], [0.0, 4.248, 5.954], [2.124, 4.248, 7.501], [-2.124, 4.248, 7.501], [2.124, 2.115, 9.062], [2.129, 6.379, 9.024], [-0.033, 2.065, 10.493], [0.037, 6.316, 10.502], [4.077, 4.154, 11.994], [0.158, 4.146, 12.029], [-1.794, 5.521, 13.543], [2.078, 6.188, 13.677], [2.074, 3.703, 13.842], [0.147, 1.326, 14.294], [0.128, 3.679, 15.912], [0.107, 7.712, 15.954], [-1.841, 5.732, 15.935], [2.154, 5.738, 16.021], [2.254, 3.577, 17.871], [-1.977, 3.622, 17.771], [0.132, 5.696, 17.906], [0.172, 1.466, 17.749], [0.115, 3.536, 19.687], [0.157, 7.883, 19.675], [2.298, 5.747, 19.665], [-2.008, 5.68, 19.699], [2.263, 3.597, 21.505], [-1.99, 3.581, 21.561], [0.15, 5.714, 21.523], [0.138, 1.462, 21.606]]}, "structure_relaxed_in_r2scan": {"lattice_angstrom": [[4.247, 4.248, 0.0], [-4.247, 4.248, 0.0], [-1.976, -0.695, 39.544]], "species": ["In", "In", "Pt", "Pt", "Pt", "Pt", "P", "P", "In", "In", "As", "As", "In", "In", "P", "P", "In", "In", "As", "As", "In", "In", "P", "P", "In", "In", "As", "As", "In", "In", "P", "P", "In", "In", "As", "As", "In", "In", "P", "P", "In", "In", "As", "As", "Pt", "Pt", "In", "In", "Pt", "Pt", "Pt", "Pt", "Pt", "Pt", "In", "In", "Pt", "Pt", "Pt", "Pt", "Pt", "Pt"], "cartesian_positions_angstrom": [[2.144, 4.246, -16.123], [-2.144, 4.251, -16.12], [0.005, 6.394, -16.108], [-0.002, 2.103, -16.099], [-2.125, 2.125, -14.376], [-2.119, 6.375, -14.372], [-0.002, 2.136, -13.535], [0.004, 6.37, -13.525], [0.001, 4.251, -12.049], [-0.001, 0.005, -12.055], [-2.125, 4.25, -10.493], [2.126, 4.251, -10.492], [2.124, 2.126, -8.951], [2.123, 6.374, -8.951], [0.0, 6.372, -7.501], [0.0, 2.124, -7.501], [0.0, 0.0, -6.048], [0.0, 4.248, -6.048], [2.124, 4.248, -4.501], [-2.124, 4.248, -4.501], [2.124, 2.124, -2.952], [2.124, 6.372, -2.952], [0.0, 6.372, -1.5], [0.0, 2.124, -1.5], [0.0, 0.0, -0.047], [0.0, 4.248, -0.047], [2.124, 4.248, 1.5], [-2.124, 4.248, 1.5], [2.124, 2.124, 3.048], [2.124, 6.372, 3.048], [0.0, 6.372, 4.501], [0.0, 2.124, 4.501], [0.0, 0.0, 5.954], [0.0, 4.248, 5.954], [2.124, 4.248, 7.501], [-2.124, 4.248, 7.501], [2.117, 2.115, 9.055], [2.129, 6.389, 9.019], [-0.035, 2.089, 10.498], [0.032, 6.317, 10.493], [4.09, 4.156, 11.964], [0.258, 4.168, 12.034], [-1.787, 5.382, 13.566], [1.99, 6.034, 13.657], [2.164, 3.561, 13.934], [0.121, 1.294, 14.253], [0.149, 3.587, 16.035], [0.122, 7.728, 16.061], [-1.898, 5.684, 15.967], [2.204, 5.681, 16.019], [2.268, 3.533, 17.961], [-1.98, 3.569, 17.832], [0.151, 5.666, 17.874], [0.152, 1.433, 17.889], [0.118, 3.544, 19.736], [0.176, 7.806, 19.73], [2.258, 5.706, 19.726], [-1.958, 5.64, 19.746], [2.273, 3.559, 21.521], [-1.977, 3.548, 21.59], [0.153, 5.678, 21.577], [0.146, 1.427, 21.577]]}}, {"contact_face": "(100)", "contact_strains_percent": [5.8, 5.8], "area_angstrom2": 90.2, "formula": "As25In70P25Pt58", "electron_barrier_eV": 0.05, "hole_barrier_eV": 0.7, "interface_energy_J_per_m2": 0.18, "k_mesh": [4, 4, 1], "largest_force_eV_per_angstrom": 0.072, "relaxation_settled": true, "thickest_mixed_layer_angstrom": 2.0, "contact_atoms": 78, "contact_atoms_over_3.6_angstrom_from_the_semiconductors": 45, "structure_from_the_learned_potential": {"lattice_angstrom": [[-8.495, 4.248, 0.0], [-4.247, -8.496, 0.0], [1.615, 1.71, 45.06]], "species": ["In", "Pt", "Pt", "Pt", "In", "Pt", "Pt", "In", "In", "In", "Pt", "Pt", "Pt", "Pt", "P", "P", "P", "P", "Pt", "Pt", "Pt", "Pt", "Pt", "In", "In", "In", "In", "In", "As", "As", "As", "As", "As", "In", "In", "In", "In", "In", "P", "P", "P", "P", "P", "In", "In", "In", "In", "In", "As", "As", "As", "As", "As", "In", "In", "In", "In", "In", "P", "P", "P", "P", "P", "In", "In", "In", "In", "In", "As", "As", "As", "As", "As", "In", "In", "In", "In", "In", "P", "P", "P", "P", "P", "In", "In", "In", "In", "In", "As", "As", "As", "As", "As", "In", "In", "In", "In", "In", "P", "P", "P", "P", "P", "In", "In", "In", "In", "In", "As", "As", "As", "As", "As", "In", "In", "In", "In", "In", "Pt", "Pt", "In", "In", "In", "In", "Pt", "Pt", "In", "Pt", "P", "Pt", "Pt", "Pt", "Pt", "Pt", "Pt", "Pt", "Pt", "Pt", "In", "In", "In", "In", "In", "Pt", "Pt", "Pt", "Pt", "Pt", "Pt", "Pt", "Pt", "Pt", "Pt", "Pt", "Pt", "Pt", "Pt", "Pt", "In", "In", "In", "In", "In", "Pt", "Pt", "Pt", "Pt", "Pt", "Pt", "Pt", "Pt", "Pt", "Pt", "Pt", "Pt", "Pt", "Pt", "Pt"], "cartesian_positions_angstrom": [[-8.97, 1.249, -16.622], [-3.496, -2.522, -16.631], [-8.394, 4.063, -16.533], [-6.846, -5.266, -16.441], [-3.887, -5.639, -16.488], [-9.433, -1.929, -16.467], [-6.022, 0.785, -16.465], [-3.165, 0.399, -16.454], [-6.386, -2.121, -16.442], [-9.788, -4.796, -16.406], [-5.147, -3.825, -14.685], [-10.573, 0.103, -14.737], [-7.781, -0.572, -14.594], [-7.963, -3.672, -14.548], [-4.735, -8.074, -14.476], [-6.617, 1.398, -14.341], [-3.438, -2.364, -14.339], [-9.556, -2.127, -14.131], [-4.445, 1.994, -14.137], [-6.011, -6.234, -13.97], [-8.669, 2.393, -13.976], [-2.645, -0.35, -13.863], [-3.292, -6.488, -13.683], [-8.428, -4.671, -12.154], [-4.448, -4.582, -12.153], [-8.644, 0.402, -12.126], [-4.362, 0.382, -11.982], [-8.33, 4.137, -11.875], [-2.254, -4.22, -10.596], [-6.496, 0.027, -10.539], [-2.12, 0.026, -10.508], [-6.427, -4.272, -10.478], [-10.437, -4.268, -10.452], [-6.37, 2.108, -8.912], [-10.603, -2.062, -8.972], [-6.364, -6.379, -8.911], [-6.375, -2.109, -8.962], [-2.144, -2.122, -8.968], [-8.495, -6.372, -7.501], [-8.495, -2.124, -7.501], [-4.247, -6.372, -7.501], [-4.247, -2.124, -7.501], [-8.495, 2.124, -7.501], [-8.495, -4.248, -6.048], [-8.495, 0.0, -6.048], [-4.247, -4.248, -6.048], [-4.247, 0.0, -6.048], [0.0, 0.0, -6.048], [-10.618, -4.248, -4.501], [-10.618, 0.0, -4.501], [-6.371, -4.248, -4.501], [-6.371, 0.0, -4.501], [-2.124, 0.0, -4.501], [-6.371, 2.124, -2.952], [-10.618, -2.124, -2.952], [-6.371, -6.372, -2.952], [-6.371, -2.124, -2.952], [-2.124, -2.124, -2.952], [-8.495, -6.372, -1.5], [-8.495, -2.124, -1.5], [-4.247, -6.372, -1.5], [-4.247, -2.124, -1.5], [-8.495, 2.124, -1.5], [-8.495, -4.248, -0.047], [-8.495, 0.0, -0.047], [-4.247, -4.248, -0.047], [-4.247, 0.0, -0.047], [0.0, 0.0, -0.047], [-10.618, -4.248, 1.5], [-10.618, 0.0, 1.5], [-6.371, -4.248, 1.5], [-6.371, 0.0, 1.5], [-2.124, 0.0, 1.5], [-6.371, 2.124, 3.048], [-10.618, -2.124, 3.048], [-6.371, -6.372, 3.048], [-6.371, -2.124, 3.048], [-2.124, -2.124, 3.048], [-8.495, -6.372, 4.501], [-8.495, -2.124, 4.501], [-4.247, -6.372, 4.501], [-4.247, -2.124, 4.501], [-8.495, 2.124, 4.501], [-8.495, -4.248, 5.954], [-8.495, 0.0, 5.954], [-4.247, -4.248, 5.954], [-4.247, 0.0, 5.954], [0.0, 0.0, 5.954], [-10.618, -4.248, 7.501], [-10.618, 0.0, 7.501], [-6.371, -4.248, 7.501], [-6.371, 0.0, 7.501], [-2.124, 0.0, 7.501], [-6.363, 2.124, 9.059], [-10.639, -2.12, 9.042], [-6.379, -6.366, 9.053], [-6.387, -2.126, 9.038], [-2.114, -2.129, 9.031], [-4.243, -2.178, 10.464], [-8.513, -2.126, 10.49], [-8.506, 2.134, 10.506], [-8.485, -6.385, 10.532], [-4.254, -6.343, 10.523], [-4.196, -0.084, 11.905], [-8.525, -0.004, 11.934], [-4.261, -8.47, 11.944], [-8.51, -4.228, 11.96], [-4.249, -4.23, 12.008], [-6.343, -0.051, 13.435], [-10.643, -4.37, 13.515], [-2.119, 0.004, 13.541], [-10.605, -0.003, 13.588], [-6.395, -4.146, 13.581], [-6.98, -6.3, 14.953], [-10.754, -2.227, 15.028], [-6.093, 1.939, 15.121], [-1.494, -2.109, 15.085], [-6.674, -1.996, 15.155], [-8.111, 0.923, 16.817], [-8.532, -6.136, 17.124], [-4.346, -0.402, 17.124], [-8.578, -3.334, 17.137], [-5.54, -6.716, 17.404], [-7.365, 3.346, 17.424], [-11.219, -2.454, 17.562], [-1.783, -1.185, 17.537], [-10.686, 0.247, 17.589], [-6.769, -1.325, 17.711], [-5.694, -3.025, 18.878], [-7.063, -4.878, 19.127], [-6.07, 1.137, 19.015], [-3.551, -2.244, 19.35], [-4.22, -5.031, 19.181], [-3.091, 0.684, 19.267], [-8.921, 1.545, 19.424], [-9.831, -4.368, 19.301], [-9.169, -1.369, 19.195], [-4.409, -8.164, 19.432], [-2.214, -3.985, 21.097], [-5.702, -6.45, 21.161], [-4.894, -0.458, 21.068], [-8.206, -3.018, 21.135], [-7.256, 2.829, 21.146], [-7.643, -0.133, 21.117], [-11.114, -2.509, 21.002], [-1.84, -0.991, 21.183], [-5.404, -3.443, 21.151], [-8.656, -6.124, 21.096], [-9.03, 1.576, 22.99], [-3.946, -5.197, 22.946], [-3.118, 0.701, 22.979], [-6.492, -1.762, 23.024], [-9.91, -4.311, 22.955], [-9.453, -1.337, 22.999], [-4.338, -8.157, 22.932], [-3.569, -2.262, 22.939], [-7.004, -4.79, 22.964], [-6.082, 1.177, 23.051], [-2.291, -3.916, 24.85], [-5.662, -6.445, 24.802], [-4.784, -0.557, 24.857], [-8.18, -3.039, 24.837], [-7.385, 2.909, 24.855], [-7.756, -0.108, 24.878], [-11.184, -2.623, 24.822], [-1.84, -0.99, 24.831], [-5.257, -3.554, 24.826], [-8.621, -6.038, 24.809], [-9.048, 1.558, 26.713], [-3.968, -5.237, 26.768], [-3.146, 0.802, 26.647], [-6.456, -1.818, 26.743], [-9.867, -4.326, 26.626], [-9.476, -1.373, 26.692], [-4.425, -8.086, 26.68], [-3.589, -2.277, 26.709], [-6.966, -4.746, 26.722], [-6.08, 1.18, 26.702]]}, "structure_relaxed_in_r2scan": {"lattice_angstrom": [[-8.495, 4.248, 0.0], [-4.247, -8.496, 0.0], [1.615, 1.719, 45.058]], "species": ["In", "Pt", "Pt", "Pt", "In", "Pt", "Pt", "In", "In", "In", "Pt", "Pt", "Pt", "Pt", "P", "P", "P", "P", "Pt", "Pt", "Pt", "Pt", "Pt", "In", "In", "In", "In", "In", "As", "As", "As", "As", "As", "In", "In", "In", "In", "In", "P", "P", "P", "P", "P", "In", "In", "In", "In", "In", "As", "As", "As", "As", "As", "In", "In", "In", "In", "In", "P", "P", "P", "P", "P", "In", "In", "In", "In", "In", "As", "As", "As", "As", "As", "In", "In", "In", "In", "In", "P", "P", "P", "P", "P", "In", "In", "In", "In", "In", "As", "As", "As", "As", "As", "In", "In", "In", "In", "In", "P", "P", "P", "P", "P", "In", "In", "In", "In", "In", "As", "As", "As", "As", "As", "In", "In", "In", "In", "In", "Pt", "Pt", "In", "In", "In", "In", "Pt", "Pt", "In", "Pt", "P", "Pt", "Pt", "Pt", "Pt", "Pt", "Pt", "Pt", "Pt", "Pt", "In", "In", "In", "In", "In", "Pt", "Pt", "Pt", "Pt", "Pt", "Pt", "Pt", "Pt", "Pt", "Pt", "Pt", "Pt", "Pt", "Pt", "Pt", "In", "In", "In", "In", "In", "Pt", "Pt", "Pt", "Pt", "Pt", "Pt", "Pt", "Pt", "Pt", "Pt", "Pt", "Pt", "Pt", "Pt", "Pt"], "cartesian_positions_angstrom": [[-8.971, 1.275, -16.634], [-3.489, -2.535, -16.621], [-8.433, 4.072, -16.524], [-6.785, -5.247, -16.479], [-3.892, -5.673, -16.507], [-9.42, -1.921, -16.501], [-6.024, 0.773, -16.452], [-3.162, 0.396, -16.464], [-6.383, -2.118, -16.47], [-9.828, -4.794, -16.42], [-5.153, -3.818, -14.703], [-10.573, 0.068, -14.799], [-7.785, -0.582, -14.596], [-7.988, -3.694, -14.617], [-4.749, -8.059, -14.473], [-6.624, 1.384, -14.339], [-3.43, -2.404, -14.329], [-9.552, -2.139, -14.159], [-4.473, 1.973, -14.124], [-6.039, -6.235, -14.007], [-8.625, 2.436, -13.976], [-2.65, -0.392, -13.894], [-3.276, -6.514, -13.653], [-8.426, -4.649, -12.198], [-4.467, -4.573, -12.174], [-8.654, 0.395, -12.158], [-4.346, 0.342, -11.994], [-8.32, 4.142, -11.853], [-2.261, -4.218, -10.606], [-6.502, 0.005, -10.553], [-2.117, 0.028, -10.482], [-6.436, -4.27, -10.478], [-10.414, -4.271, -10.445], [-6.365, 2.091, -8.931], [-10.602, -2.066, -8.984], [-6.366, -6.373, -8.917], [-6.377, -2.115, -8.966], [-2.14, -2.127, -8.971], [-8.495, -6.372, -7.501], [-8.495, -2.124, -7.501], [-4.247, -6.372, -7.501], [-4.247, -2.124, -7.501], [-8.495, 2.124, -7.501], [-8.495, -4.248, -6.048], [-8.495, 0.0, -6.048], [-4.247, -4.248, -6.048], [-4.247, 0.0, -6.048], [0.0, 0.0, -6.048], [-10.618, -4.248, -4.501], [-10.618, 0.0, -4.501], [-6.371, -4.248, -4.501], [-6.371, 0.0, -4.501], [-2.124, 0.0, -4.501], [-6.371, 2.124, -2.952], [-10.618, -2.124, -2.952], [-6.371, -6.372, -2.952], [-6.371, -2.124, -2.952], [-2.124, -2.124, -2.952], [-8.495, -6.372, -1.5], [-8.495, -2.124, -1.5], [-4.247, -6.372, -1.5], [-4.247, -2.124, -1.5], [-8.495, 2.124, -1.5], [-8.495, -4.248, -0.047], [-8.495, 0.0, -0.047], [-4.247, -4.248, -0.047], [-4.247, 0.0, -0.047], [0.0, 0.0, -0.047], [-10.618, -4.248, 1.5], [-10.618, 0.0, 1.5], [-6.371, -4.248, 1.5], [-6.371, 0.0, 1.5], [-2.124, 0.0, 1.5], [-6.371, 2.124, 3.048], [-10.618, -2.124, 3.048], [-6.371, -6.372, 3.048], [-6.371, -2.124, 3.048], [-2.124, -2.124, 3.048], [-8.495, -6.372, 4.501], [-8.495, -2.124, 4.501], [-4.247, -6.372, 4.501], [-4.247, -2.124, 4.501], [-8.495, 2.124, 4.501], [-8.495, -4.248, 5.954], [-8.495, 0.0, 5.954], [-4.247, -4.248, 5.954], [-4.247, 0.0, 5.954], [0.0, 0.0, 5.954], [-10.618, -4.248, 7.501], [-10.618, 0.0, 7.501], [-6.371, -4.248, 7.501], [-6.371, 0.0, 7.501], [-2.124, 0.0, 7.501], [-6.354, 2.122, 9.071], [-10.629, -2.121, 9.047], [-6.374, -6.368, 9.055], [-6.381, -2.126, 9.044], [-2.104, -2.132, 9.032], [-4.233, -2.183, 10.458], [-8.506, -2.13, 10.494], [-8.503, 2.129, 10.505], [-8.47, -6.385, 10.538], [-4.248, -6.342, 10.512], [-4.161, -0.094, 11.904], [-8.525, -0.009, 11.942], [-4.252, -8.467, 11.937], [-8.5, -4.231, 11.979], [-4.252, -4.235, 12.007], [-6.318, -0.056, 13.396], [-10.649, -4.391, 13.505], [-2.094, 0.007, 13.555], [-10.609, 0.003, 13.577], [-6.386, -4.138, 13.594], [-7.046, -6.293, 14.956], [-10.754, -2.24, 15.024], [-6.141, 1.908, 15.13], [-1.46, -2.114, 15.099], [-6.738, -1.945, 15.174], [-8.119, 0.924, 16.818], [-8.561, -6.127, 17.12], [-4.356, -0.4, 17.16], [-8.598, -3.341, 17.134], [-5.565, -6.762, 17.441], [-7.332, 3.319, 17.509], [-11.23, -2.474, 17.563], [-1.783, -1.157, 17.554], [-10.711, 0.248, 17.569], [-6.807, -1.307, 17.755], [-5.69, -3.036, 18.852], [-7.054, -4.885, 19.144], [-6.059, 1.173, 19.041], [-3.548, -2.27, 19.358], [-4.222, -5.038, 19.153], [-3.115, 0.665, 19.32], [-8.951, 1.532, 19.43], [-9.801, -4.293, 19.355], [-9.199, -1.336, 19.202], [-4.407, -8.163, 19.474], [-2.227, -3.982, 21.139], [-5.689, -6.429, 21.173], [-4.904, -0.479, 21.085], [-8.174, -2.975, 21.138], [-7.263, 2.825, 21.161], [-7.646, -0.105, 21.122], [-11.128, -2.487, 21.009], [-1.854, -1.017, 21.184], [-5.381, -3.439, 21.12], [-8.65, -6.122, 21.093], [-9.026, 1.574, 23.013], [-3.96, -5.184, 22.982], [-3.12, 0.703, 22.961], [-6.472, -1.77, 23.007], [-9.886, -4.299, 22.93], [-9.444, -1.338, 23.003], [-4.336, -8.15, 22.908], [-3.585, -2.274, 22.95], [-6.99, -4.764, 22.946], [-6.07, 1.201, 23.057], [-2.27, -3.928, 24.841], [-5.675, -6.455, 24.782], [-4.786, -0.545, 24.849], [-8.181, -3.03, 24.83], [-7.389, 2.937, 24.832], [-7.737, -0.121, 24.888], [-11.179, -2.641, 24.819], [-1.853, -0.972, 24.801], [-5.285, -3.545, 24.838], [-8.61, -6.015, 24.795], [-9.051, 1.582, 26.696], [-3.984, -5.24, 26.722], [-3.151, 0.806, 26.64], [-6.434, -1.816, 26.738], [-9.86, -4.327, 26.621], [-9.483, -1.372, 26.69], [-4.45, -8.079, 26.664], [-3.545, -2.274, 26.663], [-6.972, -4.735, 26.736], [-6.087, 1.216, 26.675]]}}], "notes_on_the_results": {"notes": ["at electron barriers under 0.10 eV the Fermi level is inside r²SCAN's own conduction band, whose electrons may hold the barrier up", "in 2 of its 4 cells the two crystals have mixed, so the interface isn't abrupt: the barrier there is that of the mixed layer found, and not of the contact's own crystal and face, and the interface energy includes the heat of that reaction, as far as this thin cell and short search let it go", "the search could add or remove atoms at the chemical potentials given, as if from a reservoir, and the interface energy includes what that gained; had the two crystals been their only source, with pure elements left over or the alloy's proportions shifted, the same cells would give 0.24 J/m², or less if those elements reacted in turn", "along (001) this ordered alloy is a stack of pure planes, and the search tried only three of each face's four endings, so which parent compound's layer meets the contact, and a surplus of up to a plane, may come from that limit or from only a slight preference"]}, "run_times": ["structure search with the learned potential PET-MAD, 5 runs (62 to 178 atoms): 304 to 1,021 s each on 16 vCPUs (AMD EPYC).", "r²SCAN relaxation in our DFT code, 3 runs (62 to 130 atoms): 54 to 582 s each on 16 vCPUs (AMD EPYC, Intel Xeon).", "r²SCAN single point in our DFT code (130 atoms): 1,621 s on 16 vCPUs (Intel Xeon).", "r²SCAN single point in our DFT code, 2 runs (62 to 129 atoms): 44 to 238 s each on 16 vCPUs (AMD EPYC, Intel Xeon).", "r²SCAN relaxation in our DFT code (178 atoms): 126 s on 60 vCPUs (AMD EPYC).", "r²SCAN single point in our DFT code (178 atoms): 363 s on 60 vCPUs (AMD EPYC)."]}